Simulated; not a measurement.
{"formula": "Sr4CoFeO8", "space_group": "Cmmm", "property": "relaxed structure and formation energy", "method": {"name": "r²SCAN+U (U = 2.3 eV on Co and 2.5 eV on Fe)", "program": "dft", "known_error": "On oxides and halides with a U in our tests, it missed measured formation enthalpies by 0.03 eV per atom and volumes by 1% on average. Its competing phases and elements may have used any of our builds. Put on one zero, their energies agreed within 0.13 meV per atom in nine of ten, but about one magnetic run in fifty ended in another state."}, "notes": ["A learned potential took the relaxation's first steps, and DFT finished it. No distortion of lower symmetry was looked for, except any that an order of spins or orbitals brings, so the crystal may be unstable against one.", "The hull is built from a list of measured and predicted phases of these elements, in the same method. Most of those were relaxed by a learned potential and then loosely by DFT, which in a few left the potential's cell as it was.", "The energies of the metals with a U, and of O₂, F₂ and Cl₂, each have a shift that is fitted to measured formation enthalpies.", "A label such as Sr1 counts that element's sites, in the structure's order.", "The formation energy is relative to fcc Sr (ferromagnetic in r²SCAN, unlike the real metal; the moments lower that metal by about 8 meV per Sr atom), Co's fitted energy, Fe's fitted energy and O₂'s fitted energy.", "Our list of phases has no other structure of this formula, so none was compared.", "In our tests on oxides, the gap in r²SCAN with a U missed measured ones by 0.5 eV on average, and was about as often too wide as too narrow.", "r²SCAN+U can choose the wrong magnetic order, or give one to a crystal that really has none."], "caution": "Some of these results are doubtful; see the notes after them.", "values": {"formation_energy_eV_per_atom": -2.405, "energy_above_hull_meV_per_atom": 0, "band_gap_eV": 0.47, "gap_is_direct": false, "least_direct_gap_eV": 0.63, "density_g_per_cm3": 5.35, "volume_Å3_per_atom": 13.15, "magnetic_order": "ferromagnetic", "kind_of_order_is_decided_in_this_method": false, "net_moment_μB_per_formula_unit": 7.0, "dimensions_of_bonding": 3, "is_polar": false, "nearest_neighbours_Å": {"Fe–O": 1.87, "Co–O": 1.9, "Sr–O": 2.48}, "neighbours": {"Sr1 and Sr2": "9 O at 2.48 to 2.74 Å", "Co": "6 O (2 at 1.90 and 4 at 2.00 Å) [CoO₆ octahedron]", "Fe": "6 O (4 at 1.87 and 2 at 1.93 Å) [FeO₆ octahedron]", "O1": "1 Co at 1.90 Å and 5 Sr (1 at 2.51 and 4 at 2.74 Å)", "O2": "1 Fe at 1.93 Å and 5 Sr (1 at 2.48 and 4 at 2.74 Å)", "O3": "1 Fe at 1.87 Å, 1 Co at 2.00 Å (Fe–O–Co 180°) and 4 Sr at 2.60 Å"}, "shortest_distances_of_other_pairs_Å": {"Sr–Co": 3.24, "Sr–Fe": 3.24, "Sr–Sr": 3.47, "Co–Fe": 3.87}, "lowest_mixture_of_other_formulas": [{"formula": "Sr2FeO4", "space_group": "I4/mmm", "share_of_atoms": 0.5, "formation_energy_eV_per_atom": -2.517, "structure_is_from": "the Materials Project"}, {"formula": "Sr6Co5O15", "space_group": "R3", "share_of_atoms": 0.371, "formation_energy_eV_per_atom": -2.112, "structure_is_from": "the Materials Project"}, {"formula": "SrO", "space_group": "Fm-3m", "share_of_atoms": 0.086, "formation_energy_eV_per_atom": -3.05, "structure_is_from": "the Materials Project"}, {"formula": "SrO2", "space_group": "C2/c", "share_of_atoms": 0.043, "formation_energy_eV_per_atom": -2.196, "structure_is_from": "OQMD"}], "energy_above_that_mixture_meV_per_atom": -7}, "structure": {"cell": {"a": 5.471, "b": 12.305, "c": 5.47}, "sites": [["Sr", "4i", 0, 0.3587, 0], ["Sr", "4j", 0, 0.1412, 0.5], ["Co", "2a", 0, 0, 0], ["Fe", "2c", 0.5, 0, 0.5], ["O", "4i", 0, 0.1548, 0], ["O", "4j", 0, 0.343, 0.5], ["O", "8o", 0.2583, 0, 0.2583]], "relaxed_in": "r²SCAN+U (U = 2.3 eV on Co and 2.5 eV on Fe)", "before_relaxation": {"source": "a guess, made by putting other elements into another crystal's structure, and relaxing or resizing it with learned potentials", "space_group": "Cmmm", "cell": {"a": 5.424, "b": 12.307, "c": 5.424}, "sites": [["Sr", "4i", 0, 0.3576, 0], ["Sr", "4j", 0, 0.142, 0.5], ["Co", "2a", 0, 0, 0], ["Fe", "2c", 0.5, 0, 0.5], ["O", "4i", 0, 0.1543, 0], ["O", "4j", 0, 0.3447, 0.5], ["O", "8o", 0.254, 0, 0.254]]}}, "notes_on_the_results": {"notes": ["Through its 9 O, Sr1 shares faces with 5 Sr, 2 Co and 2 Fe, edges with 4 Sr, and corners with 8 Sr and 1 Co. Through its 9 O, Sr2 shares faces with 5 Sr, 2 Co and 2 Fe, edges with 4 Sr, and corners with 8 Sr and 1 Fe. Through its 6 O, Co shares faces with 8 Sr, and corners with 2 Sr and 4 Fe. Through its 6 O, Fe shares faces with 8 Sr, and corners with 2 Sr and 4 Co.", "The SrO₂ in the mixture lies 9 meV per atom below a measured form, which is in space group I4/mmm (COD 1010114).", "The relaxed crystal is itself among the listed phases, one built by analogy with a form of Sr₄FeRuO₈.", "The magnetic order is undecided, since the lowest states are too close to rank with confidence.", "The gap depends on the order: in r²SCAN+U and on the same k-points, another state, with opposed spins and no net moment, has a gap that is 0.31 eV wider.", "Occupations of the d shells' natural orbitals, out of 1 for each spin, with U = 2.3 eV on Co and 2.5 eV on Fe: Co, majority 1.00 × 3, 0.95, 0.94 and minority 0.99, 0.42, 0.21 × 2, 0.20; Fe, majority 1.00 × 3, 0.78, 0.76 and minority 0.38, 0.34, 0.21, 0.20 × 2.", "The electrons with a U may settle in several states, and this is the lowest that a search found in this cell.", "The band gap is indirect, from the zone-boundary point k = (0, 1, 0.5) to the zone-boundary point k = (0, 0, 0.5). Both edges of the gap belong to the majority spin. The least direct gap within one spin lies at the zone-boundary point k = (0, 1, 0.5). Here k is in the reciprocal axes of the conventional cell."]}, "run_times": {"relaxation_and_ground_state": ["The learned potential PET-OMat, first guess at the structure, which DFT may not use (14 atoms): 9 s on 4 vCPUs (AMD EPYC).", "r²SCAN+U single point, 15 runs (14 atoms): from 10 s (36 k-points, spin-polarised, light settings) to 29 s (144 k-points, spin-polarised, light settings) on 4 vCPUs, summing to 4.9 min.", "r²SCAN+U single point, 12 runs (spin-polarised): from 11 s (14 atoms, 256 k-points, light settings) to 72 s (56 atoms, 64 k-points, light settings) on 16 vCPUs (AMD EPYC), summing to 5.0 min.", "r²SCAN+U search for the lowest filling of the orbitals, 2 runs (14 atoms, 3×3×3 k-mesh, spin-polarised, light settings): 16 s to 2.4 min each on 4 vCPUs.", "r²SCAN+U relaxation (14 atoms, 120 k-points, spin-polarised, 8 steps): 20 s on 16 vCPUs (AMD EPYC).", "r²SCAN+U single point with band energies, 2 runs (14 atoms, 200 k-points, spin-polarised): 15 s (bands at 32 k-points) and 21 s (bands at 133 k-points) on 16 vCPUs (AMD EPYC).", "Together these used 2.1 vCPU-hours."]}}